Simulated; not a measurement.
{"material": "amorphous SiO₂/largely crystalline HfO₂ with an oxide layer of 50% Pa and 50% Ti, at 3.6×10¹⁴ cations/cm²", "family": "thinner and thicker dipole layers between amorphous silica and largely crystalline hafnia", "design": {"dopant": "Pa", "codopant": "Ti", "share": 50, "cations": 4}, "added_cations_1e14_per_cm2": {"Pa": 1.81, "Ti": 1.81}, "method": "Learned potentials made this structure. NEP89 quenched the two films, and PET-MAD relaxed them, and then, with every mass set to 25 u, melted the middle of the stack at 5000 K, held it at 3200 K for 4.5 ps, cooled it to 1400 K in 9 ps and then to 100 K, and relaxed it. r²SCAN at 500 eV (PAW, Γ point, dipole correction) then relaxed it for up to 12 steps, towards 0.12 eV/Å. Atoms tagged 0 stayed where the potentials put them, and those tagged 2 moved as one body. The undoped stacks' and crystalline oxides' values were calculated beforehand in the DFT code, with the same PAW files. A threshold shift is the vacuum step of a blank, which is the same stack with a layer of HfO₂, less this stack's. The blank's layer has as many cations as this one. What HSE06 adds to the blank is taken from a blank with eight. No cell was tested for whether bonds still join the silica to the hafnia.", "check_against_measurements": "At this dose the method failed its check. With La, Al and Y, mean shifts from the blank were 0.165 V off, where predicting no shift gives 0.166, though the three came out in the measured order. From the stack with no layer, which wasn't the check's zero, they were 0.05 V off. The measured values were interpolated or scaled from other doses, and the other elements and quantities are unchecked at this one. No measured shift was compared for Pa. Measured with Ti alone, in other stacks: about +0.25 V for 1 nm of its oxide (Maeng et al., Applied Physics Letters 96, 082905, 2010).", "limits": "There is no silicon channel, gate metal or fixed charge, and the layer was put at the interface by hand. The potentials have no explicit long-range electrostatics. PET-MAD's energies favour large dipoles more than r²SCAN's do, so it probably exaggerates differences between layers. The slab's free faces can set its gap. The melt's height is fixed by an assumed volume for each oxide, which the added thickness mostly repeats.", "note": "This is one small glass. Its step scatters from glass to glass by 0.6 to 1.2 V, depending on the layer, so only the mean of many is a prediction. A state's shares are as the DFT code divides it among the atoms, and another division would give other shares.", "zero_of_the_shifts": "The blank only adds HfO₂ to HfO₂, which should shift nothing, yet its vacuum step lies 0.21 ± 0.05 V from that of the stack with no layer, for an unknown cause. So the zero of these shifts is unsure by about that much, and those from the blank were mostly more negative than the measured ones. This layer's mean shift is negative from the blank and positive from the stack with no layer, so the calculation doesn't show which way it moves a threshold.", "threshold_shift_of_all_cells_V": {"mean": -0.113, "standard_error": 0.058, "cells": 128, "mean_from_the_stack_with_no_layer": 0.1}, "r2SCAN": {"vacuum_step_hafnia_less_silica_eV": -1.173, "slab_gap_eV": 2.778, "highest_filled_state_shares": {"Si": 0.0, "O": 0.94, "Hf": 0.04, "Ti": 0.01, "Pa": 0.01}, "lowest_empty_state_shares": {"Si": 0.0, "O": 0.09, "Hf": 0.01, "Ti": 0.0, "Pa": 0.9}, "threshold_shift_V": 0.507, "largest_force_left_eV_per_angstrom": 0.1, "dopants": {"Pa": {"effective_coordination_number": 4.59, "oxygen_bond_angstrom": 2.122, "share_of_its_oxygens_on_Si": 0.3, "share_of_its_oxygens_on_Hf": 0.8}, "Ti": {"effective_coordination_number": 4.35, "oxygen_bond_angstrom": 1.871, "share_of_its_oxygens_on_Si": 0.0, "share_of_its_oxygens_on_Hf": 1.0}}, "Si_O_Si_bridges": 44, "oxygens_on_one_Si": 8, "O_O_bonds": 0}, "structure_from_the_learned_potentials": {"cell_angstrom": [10.5, 10.5, 28.0], "elements": "Si O Si O O O O O O Si O O Si O O O Si O O O Si O O O Si O O O O O Si O Si Si Si Si Si Si O O O O O Si Si O O O Si O O Si O Si Si O O Si O Si O O O O Si O O O O O Si O O O O Hf O O O O Hf O O Hf O Hf Hf O O O O O Hf O Hf O Hf O Hf Hf Hf O Hf O Hf O Hf O Hf O O Hf O O Hf O Hf O O O O O O Hf Hf Hf Hf O O O O Hf O O O O O O O O O Hf O O Ti Pa O O O Ti O O Pa O O O O", "tags": "1101011001111011100000001111101011110001110010010010100110011011100100011222211212221212111121121112121222112221121122111211122112222222111122121111111111111", "positions_angstrom": [[8.577, 2.646, 11.533], [6.09, 6.67, 16.84], [9.562, 9.841, 6.561], [8.157, 6.648, 12.4], [8.583, 8.67, 5.953], [10.093, 2.149, 11.471], [1.892, 2.078, 12.721], [3.155, 3.699, 8.116], [9.185, 4.072, 5.857], [1.279, 5.459, 12.876], [2.28, 8.34, 10.221], [2.098, 4.798, 14.102], [6.407, 7.763, 9.508], [2.905, 9.26, 7.849], [4.216, 10.059, 10.243], [5.611, 3.463, 9.775], [3.528, 8.893, 9.314], [1.441, 1.63, 7.552], [7.373, 2.01, 6.036], [2.531, 6.176, 7.566], [7.741, 3.559, 6.488], [5.068, 5.57, 7.846], [2.299, 7.861, 5.626], [6.284, 1.317, 8.308], [1.676, 7.997, 11.685], [1.521, 2.795, 9.898], [6.548, 8.886, 10.678], [5.868, 5.115, 11.814], [9.088, 8.575, 13.893], [8.574, 0.166, 7.578], [5.353, 9.741, 11.395], [7.752, 3.458, 8.143], [3.59, 9.093, 13.757], [6.815, 2.592, 9.158], [4.779, 4.414, 10.792], [6.547, 1.353, 13.315], [7.122, 0.737, 7.051], [2.515, 6.272, 5.949], [0.587, 4.054, 7.572], [2.178, 8.922, 12.907], [8.042, 1.952, 12.919], [3.803, 5.439, 9.98], [2.121, 0.061, 5.648], [1.067, 1.28, 5.983], [7.388, 5.596, 11.43], [4.037, 5.784, 5.472], [10.129, 0.573, 5.649], [10.464, 6.178, 13.625], [3.575, 5.255, 8.401], [0.416, 9.106, 7.073], [7.015, 0.304, 14.486], [7.108, 8.424, 6.652], [8.321, 4.261, 11.42], [5.492, 5.781, 6.286], [1.964, 9.177, 6.523], [4.802, 7.862, 9.103], [4.741, 8.849, 12.609], [1.657, 3.068, 8.288], [7.347, 8.009, 8.212], [1.088, 2.792, 11.486], [7.065, 6.369, 10.037], [6.373, 9.893, 6.493], [2.186, 6.51, 12.08], [0.782, 4.352, 11.848], [9.523, 7.382, 12.908], [0.985, 2.749, 5.274], [1.237, 5.369, 5.401], [7.754, 2.001, 10.316], [6.233, 7.219, 6.02], [6.572, 4.59, 5.96], [0.334, 4.105, 5.971], [5.4, 4.167, 16.88], [1.315, 6.284, 16.827], [2.222, 8.264, 20.906], [0.458, 3.331, 22.721], [3.97, 7.15, 21.192], [5.716, 5.744, 20.706], [7.543, 1.696, 19.014], [3.91, 1.591, 19.057], [7.475, 0.524, 22.657], [5.762, 0.249, 18.552], [3.966, 3.335, 22.719], [0.465, 0.522, 22.663], [3.964, 1.9, 21.194], [5.619, 2.564, 13.736], [0.47, 7.148, 21.199], [7.57, 8.125, 17.529], [7.462, 3.334, 22.716], [3.925, 4.293, 18.868], [0.456, 1.486, 19.035], [7.576, 9.641, 18.845], [2.417, 1.146, 16.881], [9.213, 4.483, 22.294], [0.366, 2.69, 15.041], [5.588, 5.454, 18.613], [2.209, 0.487, 20.709], [9.265, 0.427, 18.552], [8.721, 1.325, 16.703], [2.051, 1.326, 14.672], [2.212, 4.482, 22.294], [2.093, 0.117, 18.552], [5.714, 3.015, 20.899], [9.216, 5.341, 18.66], [3.963, 5.774, 22.66], [0.46, 1.897, 21.192], [3.977, 8.583, 22.72], [4.058, 8.267, 17.067], [0.536, 6.995, 19.086], [5.715, 4.484, 22.288], [7.47, 8.583, 22.718], [5.721, 8.267, 20.897], [4.036, 3.752, 13.673], [0.446, 4.476, 19.112], [9.213, 5.743, 20.713], [2.094, 5.363, 18.616], [3.816, 8.163, 15.066], [9.223, 9.736, 22.29], [9.224, 8.265, 20.905], [2.126, 3.906, 17.135], [9.405, 3.915, 17.155], [3.992, 9.656, 18.589], [0.475, 8.58, 22.726], [5.887, 9.234, 17.03], [7.437, 2.903, 17.153], [3.808, 2.715, 17.349], [7.466, 1.899, 21.188], [5.723, 9.732, 22.289], [7.382, 6.88, 19.103], [0.29, 9.516, 18.739], [5.718, 0.491, 20.706], [7.461, 5.776, 22.666], [7.47, 7.15, 21.193], [3.967, 0.524, 22.662], [2.212, 3.011, 20.909], [9.219, 0.49, 20.702], [2.207, 5.739, 20.71], [9.222, 9.247, 16.805], [3.407, 2.729, 15.244], [3.961, 6.857, 18.62], [5.713, 1.674, 17.124], [0.464, 5.772, 22.671], [2.222, 9.733, 22.294], [2.056, 8.815, 17.208], [9.212, 3.018, 20.9], [6.165, 5.233, 15.586], [9.074, 0.014, 14.912], [7.359, 4.363, 18.603], [7.532, 4.133, 15.429], [5.941, 0.595, 12.02], [0.374, 8.019, 17.566], [4.94, 5.362, 14.342], [0.544, 10.448, 14.902], [0.498, 4.493, 15.824], [3.546, 0.122, 14.24], [9.223, 6.791, 17.206], [3.77, 3.617, 11.728], [0.027, 7.935, 11.725]]}, "structure_after_r2SCAN": {"cell_angstrom": [10.5, 10.5, 28.0], "elements": "Si O Si O O O O O O Si O O Si O O O Si O O O Si O O O Si O O O O O Si O Si Si Si Si Si Si O O O O O Si Si O O O Si O O Si O Si Si O O Si O Si O O O O Si O O O O O Si O O O O Hf O O O O Hf O O Hf O Hf Hf O O O O O Hf O Hf O Hf O Hf Hf Hf O Hf O Hf O Hf O Hf O O Hf O O Hf O Hf O O O O O O Hf Hf Hf Hf O O O O Hf O O O O O O O O O Hf O O Ti Pa O O O Ti O O Pa O O O O", "tags": "1101011001111011100000001111101011110001110010010010100110011011100100011222211212221212111121121112121222112221121122111211122112222222111122121111111111111", "positions_angstrom": [[8.482, 2.711, 11.562], [5.514, 6.886, 16.71], [9.562, 9.841, 6.561], [7.995, 6.741, 12.36], [8.583, 8.67, 5.953], [10.007, 2.221, 11.61], [1.83, 2.298, 12.744], [3.155, 3.699, 8.116], [9.185, 4.072, 5.857], [1.082, 5.56, 12.816], [2.191, 8.272, 10.13], [1.762, 4.808, 14.061], [6.362, 7.787, 9.491], [2.905, 9.26, 7.849], [4.093, 10.04, 10.233], [5.614, 3.491, 9.744], [3.472, 8.856, 9.299], [1.441, 1.63, 7.552], [7.373, 2.01, 6.036], [2.531, 6.176, 7.566], [7.741, 3.559, 6.488], [5.068, 5.57, 7.846], [2.299, 7.861, 5.626], [6.284, 1.317, 8.308], [1.528, 8.053, 11.586], [1.412, 2.796, 9.887], [6.44, 8.896, 10.691], [5.8, 5.119, 11.802], [8.931, 8.744, 13.742], [8.574, 0.166, 7.578], [5.23, 9.766, 11.377], [7.752, 3.458, 8.143], [3.34, 9.201, 13.684], [6.806, 2.599, 9.147], [4.749, 4.413, 10.759], [6.296, 1.421, 13.226], [7.122, 0.737, 7.051], [2.515, 6.272, 5.949], [0.587, 4.054, 7.572], [2.004, 9.094, 12.717], [7.814, 2.059, 12.921], [3.789, 5.476, 9.973], [2.121, 0.061, 5.648], [1.067, 1.28, 5.983], [7.293, 5.636, 11.412], [4.037, 5.784, 5.472], [10.129, 0.573, 5.649], [10.256, 6.283, 13.528], [3.575, 5.255, 8.401], [0.416, 9.106, 7.073], [6.75, 0.322, 14.355], [7.108, 8.424, 6.652], [8.259, 4.322, 11.436], [5.492, 5.781, 6.286], [1.964, 9.177, 6.523], [4.769, 7.868, 9.067], [4.607, 8.974, 12.654], [1.657, 3.068, 8.288], [7.347, 8.009, 8.212], [0.989, 2.904, 11.466], [6.987, 6.377, 10.006], [6.373, 9.893, 6.493], [2.056, 6.618, 12.127], [0.679, 4.492, 11.693], [9.357, 7.517, 12.804], [0.985, 2.749, 5.274], [1.237, 5.369, 5.401], [7.752, 2.029, 10.311], [6.233, 7.219, 6.02], [6.572, 4.59, 5.96], [0.334, 4.105, 5.971], [4.887, 4.368, 16.768], [0.723, 6.324, 16.704], [1.685, 8.452, 20.77], [-0.078, 3.518, 22.585], [3.434, 7.338, 21.056], [5.179, 5.931, 20.571], [7.055, 1.892, 18.875], [3.409, 1.74, 18.946], [6.938, 0.711, 22.522], [5.228, 0.426, 18.435], [3.43, 3.522, 22.583], [-0.072, 0.709, 22.528], [3.427, 2.087, 21.058], [5.31, 2.554, 13.697], [-0.066, 7.335, 21.063], [7.027, 8.334, 17.404], [6.926, 3.521, 22.581], [3.413, 4.459, 18.756], [-0.059, 1.62, 18.89], [7.052, 9.827, 18.725], [1.969, 1.241, 16.808], [8.676, 4.671, 22.158], [-0.028, 2.689, 14.902], [5.085, 5.646, 18.483], [1.672, 0.674, 20.573], [8.732, 0.616, 18.418], [8.25, 1.527, 16.561], [1.726, 1.368, 14.728], [1.676, 4.67, 22.158], [1.57, 0.223, 18.466], [5.178, 3.202, 20.763], [8.733, 5.529, 18.521], [3.426, 5.962, 22.524], [-0.076, 2.084, 21.056], [3.44, 8.77, 22.585], [3.572, 8.405, 16.982], [-0.001, 7.137, 18.949], [5.179, 4.672, 22.152], [6.933, 8.771, 22.583], [5.184, 8.454, 20.761], [3.648, 3.643, 13.536], [-0.084, 4.615, 19.029], [8.677, 5.931, 20.577], [1.558, 5.482, 18.506], [3.409, 8.22, 14.968], [8.687, 9.923, 22.154], [8.687, 8.452, 20.769], [1.586, 3.988, 17.038], [8.933, 4.138, 16.979], [3.469, 9.797, 18.503], [-0.062, 8.767, 22.59], [5.345, 9.445, 16.922], [6.955, 3.096, 17.019], [3.342, 2.9, 17.286], [6.929, 2.087, 21.052], [5.186, 9.92, 22.153], [6.811, 7.078, 18.959], [-0.256, 9.652, 18.599], [5.181, 0.678, 20.571], [6.925, 5.963, 22.53], [6.934, 7.338, 21.057], [3.43, 0.711, 22.526], [1.675, 3.199, 20.773], [8.682, 0.677, 20.566], [1.67, 5.926, 20.575], [8.693, 9.458, 16.644], [3.066, 2.793, 15.224], [3.434, 7.014, 18.521], [5.227, 1.876, 17.031], [-0.072, 5.96, 22.535], [1.685, 9.92, 22.158], [1.55, 8.899, 17.112], [8.676, 3.205, 20.764], [5.608, 5.427, 15.438], [8.79, 0.203, 14.794], [6.87, 4.556, 18.458], [7.005, 4.36, 15.321], [5.794, 0.685, 11.881], [-0.166, 8.177, 17.431], [4.464, 5.343, 14.121], [0.239, 10.478, 14.902], [0.062, 4.545, 15.667], [3.242, 0.208, 14.234], [8.678, 7.02, 17.1], [3.699, 3.553, 11.571], [-0.122, 7.984, 11.594]]}, "run_times": ["melt and quench of 2 cells with the learned potential PET-MAD, 64 runs (157 atoms): 2,881 to 5,072 s each on 4 vCPUs (AMD EPYC, Intel Xeon).", "r²SCAN relaxation, 128 runs (157 atoms): 194 to 1,286 s each on 16 vCPUs (AMD EPYC, Intel Xeon).", "HSE06 single point, 4 runs (157 atoms): 409 to 692 s each on 16 vCPUs (AMD EPYC)."]}